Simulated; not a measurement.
{"formula": "Li2Y2USe6", "space_group": "C2/m", "property": "effective masses", "method": {"name": "r²SCAN+rVV10 without spin–orbit coupling or phonons, as the bare bands' conductivity masses, averaged over each edge's carriers at 300 K", "program": "The DFT code and BoltzTraP2 26.3.1"}, "notes": ["A carrier's mass is the harmonic mean over directions.", "The distance to the next band is the least at one k-point, among the states within 0.1 eV of the edge.", "The masses are averaged over magnetic domains.", "The moments are held in their order, which a real crystal may have lost at 300 K. Another order, even of nearly the same energy, can halve or double a heavy mass.", "In reality an actinide's 5f bands are much changed by spin–orbit coupling and by correlation, which are left out, so the figures for any edge that is made of them are only a rough guide.", "The remaining notes are on the crystal's structure and ground state.", "A partly filled 5f shell has several states in r²SCAN, and a calculation can end in one that is up to 0.1 eV per atom above the lowest, with another gap and another ranking of the magnetic orders.", "The ground state's moments on uranium are the spins alone, without the orbital moments that spin–orbit coupling brings. The real moments on uranium, and their order, may be quite different, or they may vanish.", "r²SCAN puts the filled 5f levels of uranium too high and the empty ones too low, so the real gap may be much wider than r²SCAN's.", "With spin–orbit coupling a gap in r²SCAN+rVV10 is usually too narrow, so it needn't be nearer the real one than the gap without.", "r²SCAN+rVV10 can choose the wrong magnetic order, or give one to a crystal that really has none."], "caution": "Some of these results are doubtful; see the notes after them.", "values": {"electron_mass_mₑ": 4.5, "electron_masses_by_direction_mₑ": {"at 4° from a": 2.6, "along b": 4.4, "at 4° from the normal to the ab plane": 18}, "electron_density_of_states_mass_mₑ": 5.8, "effective_density_of_conduction_states_at_300_K_per_cm3": 3.5e+20, "distance_to_the_next_conduction_band_of_its_spin_eV": 0.14, "hole_mass_mₑ": 24, "hole_masses_by_direction_mₑ": {"along b": 14, "at 10° from a": 29, "at 10° from the normal to the ab plane": "over 50"}, "hole_density_of_states_mass_mₑ": 14, "effective_density_of_valence_states_at_300_K_per_cm3": 1.3e+21, "distance_to_the_next_valence_band_of_its_spin_eV": 0.01}, "structure": {"cell": {"a": 7.076, "b": 12.274, "c": 6.794, "beta": 110.14}, "sites": [["Li", "4g", 0, 0.1696, 0], ["Y", "4h", 0, 0.3343, 0.5], ["U", "2c", 0, 0, 0.5], ["Se", "4i", 0.2445, 0, 0.2498], ["Se", "8j", 0.2462, 0.1679, 0.7506]], "relaxed_in": "r²SCAN+rVV10", "starting_structure": "a calculated one from the Alexandria database"}, "ground_state": {"method": "r²SCAN+rVV10", "program": "dft", "energy_above_hull_meV_per_atom": 27, "magnetic_order": "antiferromagnetic"}, "notes_on_the_results": {"notes": ["The gap of these bands, 0.85 eV, is well under HSE06's, 2.37, so their edges may be other states than the real ones, or have other shapes.", "The magnetic cell is twice as large as the crystal's primitive cell. That folds the bands, so the next band can be the same one, brought from another wavevector.", "The remaining notes are on the crystal's structure and ground state.", "In its magnetic order, a distortion strains the crystal by up to 0.3%, which is averaged out in the structure that is given.", "The ground state's band edges weren't searched for again with spin–orbit coupling, so its gap with that may be too wide."], "on_the_method": {"known_error": "We have no test on magnets or on bands as narrow as its electrons' and holes', whose masses depend strongly on the functional, and whose real carriers often hop as small polarons."}}, "run_times": {"this_property": ["r²SCAN+rVV10 single point with band energies, 5 runs (22 atoms, 90 k-points, spin-polarised): from 31 s (bands at 2 k-points) to 5.0 min (bands at 320 k-points) on 16 vCPUs, summing to 15 min.", "BoltzTraP2, band interpolation and Boltzmann transport (22 atoms, 10 bands, 322 irreducible k-points): 4 s on 4 vCPUs (AMD EPYC).", "Together these used 4.0 vCPU-hours."]}}